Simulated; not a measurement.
{"formula": "C2H7Cl2MnNO2", "space_group": "C2/c", "property": "magnetic ordering temperature, exchange couplings and magnons", "method": {"name": "r²SCAN+U+rVV10 (U = 1.7 eV on Mn) fit to collinear orders' energies, with a classical Monte Carlo", "program": "The DFT code and UppASD 6.0.2", "known_error": "On oxides and fluorides with a U it was mostly too low, and came within a quarter of the measured ordering temperature for 7 of 9 in our first test but only 1 of 11 in a second, where it gave 0.1 to 2 times the measured one, and it was far too high for a ferromagnetic iodide."}, "notes": ["The couplings are from the energies of collinear orders, with the relaxed crystal held. 12 runs were made, in cells of up to 120 atoms. The k-meshes have 12 to 25 points.", "The Curie–Weiss temperature is much rougher than an ordering temperature, and can have the wrong sign where couplings compete.", "A coupling's neighbours are the number of such pairs that an atom of its first site has, on average.", "With the same couplings, quantum spins S would have mean-field and Curie–Weiss temperatures (S + 1)/S times as large as these classical ones.", "With a U the couplings and magnons may still be too strong. Classical spins order too low, which can hide that in the temperature.", "The remaining notes are on the crystal's structure and ground state.", "In our tests on oxides of divalent Mn or Ni, the gap in r²SCAN with a U was mostly too narrow, by up to 1.8 eV.", "r²SCAN+U+rVV10 can choose the wrong magnetic order, or give one to a crystal that really has none."], "caution": "Some of these results are doubtful; see the notes after them.", "values": {"neel_temperature_K": null, "mean_field_temperature_K": 27, "curie_weiss_temperature_K": -28, "model_keeps_the_order": true, "magnon_bandwidth_meV": 2.7, "fastest_magnon_speed_km_per_s": 1.4, "mean_spins_with_what_they_induce_μB": {"Mn": 5.0}, "chief_couplings": [{"pair": "Mn–Mn", "distance_Å": 3.48, "neighbours": 2, "spins": "opposed", "J_meV": -3.5}, {"pair": "Mn–Mn", "distance_Å": 6.74, "neighbours": 1, "spins": "opposed", "J_meV": -0.01}, {"pair": "Mn–Mn", "distance_Å": 6.85, "neighbours": 1, "spins": "opposed", "J_meV": -0.03}, {"pair": "Mn–Mn", "distance_Å": 6.93, "neighbours": 2, "spins": "parallel", "J_meV": -0.02}, {"pair": "Mn–Mn", "distance_Å": 6.95, "neighbours": 2, "spins": "parallel", "J_meV": -0.07}]}, "structure": {"cell": {"a": 15.122, "b": 6.952, "c": 13.265, "beta": 107.24}, "sites": [["N", "8f", 0.0947, 0.1059, 0.4064], ["H", "8f", -0.0086, 0.2685, 0.8551], ["H", "8f", -0.0007, 0.4792, 0.3757], ["H", "8f", 0.024, 0.1032, 0.3914], ["H", "8f", 0.0663, 0.3624, 0.9735], ["H", "8f", 0.1165, -0.0171, 0.3758], ["H", "8f", 0.1141, 0.2288, 0.3737], ["H", "8f", 0.1255, 0.1091, 0.4862], ["Mn", "8f", 0.2473, 0.3561, 0.2471], ["C", "8f", 0.0384, 0.3868, 0.8886], ["C", "8f", 0.118, 0.3923, 0.8427], ["O", "8f", 0.1468, 0.4464, 0.3216], ["O", "8f", 0.1528, 0.2329, 0.8282], ["Cl", "8f", 0.1302, 0.1015, 0.1456], ["Cl", "8f", 0.1959, 0.3887, 0.6077]], "relaxed_in": "r²SCAN+U+rVV10 (U = 1.7 eV on Mn)", "starting_structure": "a measured one from the Crystallography Open Database"}, "ground_state": {"method": "r²SCAN+U+rVV10", "program": "dft", "energy_above_hull_meV_per_atom": 44, "magnetic_order": "antiferromagnetic"}, "notes_on_the_results": {"notes": ["They are fitted to E = −Σ J e·e over pairs of unit vectors, so a positive J favours parallel spins. There are 6 couplings, out to 7.5 Å, which take in those of longer bonds. Of the couplings, 1 is too small to tell from none, and taken as none. The fit misses the energies by 0.01 meV per spin, where those energies span 7.1 meV per spin.", "All of one atom's couplings add up to: Mn +6.87 meV. In such a sum each counts as positive where it favours this order. In the model, parallel spins lie 7.0 meV per spin above this order, with the structure held.", "In the model this order is stable against every small turn, so no spiral, canting or other order lies lower.", "In a classical Monte Carlo (UppASD) it orders at 1.2 K, against 27 K in mean field. Its couplings of over a twentieth of the strongest join the spins only into chains. The Monte Carlo's figure then rests on what little holds the order together, and on the shape of the sample that was simulated, so it isn't given as a value. Whether and where the real crystal orders would also depend on quantum fluctuations and on the anisotropy, which is left out.", "The magnons are from linear spin-wave theory without anisotropy. The long waves' speed in the slowest direction couldn't be settled."]}, "run_times": {"this_property": ["r²SCAN+U+rVV10 single point, 12 runs (spin-polarised): from 19 s (60 atoms, 25 k-points) to 62 s (120 atoms, 12 k-points) on 16 vCPUs, summing to 7.1 min.", "UppASD, classical Heisenberg Monte Carlo temperature scan with the model's ground state and spin waves (4 spins and 16 couplings per cell, supercells of some thousands of spins): 17 s on 16 vCPUs (AMD EPYC).", "Together these used 2.0 vCPU-hours."]}}